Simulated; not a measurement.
{"material": "amorphous Hf₆₄Zr₃₆ oxide", "family": "amorphous high-κ oxides", "design": {"base": "Hf", "second": "Zr", "second_percent": 36, "third": null, "third_percent": 0, "fourth": null, "fourth_percent": 0, "nitrogen": 0}, "nominal_atomic_percent": {"Hf": 21.33, "O": 66.67, "Zr": 12.0}, "method": "One cell of this glass, which learned potentials quenched from the melt and DFT then relaxed. One cell's values scatter about the glass's. Springs kept the hot anions from pairing. So fast a quench leaves more disorder than a real glass has, and the composition may really crystallise or unmix. VASP then calculated the cells in r²SCAN+rVV10 at one k-point, without spin. A cell counts as relaxed if no force is over 0.15 eV/Å. A learned potential proposes how the ions follow a strain or a field, and directions in which it slides are pinned. That can leave one cell's modulus a fifth too high. The moduli are Voigt's averages, an upper bound. Neighbours are counted within 1.32 times the cation's usual distance to its three nearest anions, and their means are over the cations. The mean bond length averages each kind of bond's median. The formation energy is from the elements' crystals and molecules, whose runs had their own cutoff and k-meshes, with no correction. The electrons' responses are plain r²SCAN's. The spectrum is of independent electrons on a finer mesh, with the empty bands raised by HSE06's shift. Tauc's line is fitted where α is 30,000 to 200,000 per cm, and no gap is given where it ends well below the cells' lowest transitions. The index is at 633 nm, from ε∞ in a finite field, with that spectrum's dispersion.", "check_against_measurements": {"summary": "Against measurements on dense films and bulk glasses of oxides and oxynitrides, this method's mean error, and its root-mean-square error in a change, were: density 1% low and 5% (45 cases); Young's modulus 18% low and 21% (29 cases); index 1% high and 3% (34 cases); dielectric constant κ 3% low and 37% (76 cases); Tauc gap 13% low and 23% (31 cases, and 1 with no value). Over amorphous materials of all sorts, they were 1% high and 2% for 50 bond lengths, and 1% high and 13% for 53 coordination numbers. No formation energy or thermal conductivity was compared.", "properties": {"density": {"bar": "met", "least_change_taken_as_resolved": "12%"}, "Young's modulus": {"bar": "missed, with an error in a change of 21% (23% among films), against a bar of 11% and 64% for predicting no change", "least_change_taken_as_resolved": "26%"}, "refractive index": {"bar": "missed, with an error in a change of 4.1% among films, against a bar of 3.5% and 19% for predicting no change", "least_change_taken_as_resolved": "7%"}, "dielectric constant κ": {"bar": "missed, with an error in a change of 37% (45% among films), against a bar of 15% and 90% for predicting no change", "least_change_taken_as_resolved": "57%"}, "Tauc gap": {"bar": "missed, with an error in a change of 23%, against a bar of 9% and 39% for predicting no change", "least_change_taken_as_resolved": "26%"}, "mean bond length": {"bar": "missed, with an error in a change of 2.7% among films, against a bar of 2% and 22% for predicting no change", "least_change_taken_as_resolved": "4%"}, "mean coordination number": {"bar": "missed, with an error in a change of 13% (15% among films), against a bar of 10% and 69% for predicting no change", "least_change_taken_as_resolved": "17%"}}}, "known_limit": "In the comparison with measurements, five of nine films with much La or Zr had a calculated κ of 1.6 to 1.8 times the measured one, though two of LaLuO₃ had a third too little. So a rise in κ that comes from adding either may not be real.", "atoms_in_the_cell": {"Hf": 21, "O": 66, "Zr": 12}, "density_g_per_cm3": 8.009, "youngs_modulus_gpa": 137.807, "mean_coordination": 6.424, "mean_bond_length_angstrom": 2.12, "formation_energy_ev_per_atom": -3.703, "static_dielectric_constant": 19.996, "refractive_index": 2.13, "tauc_gap_ev": 5.211, "bulk_modulus_gpa": 134.928, "shear_modulus_gpa": 51.816, "electronic_dielectric_constant": 4.394, "hse06_gap_between_levels_at_gamma_ev": 5.13, "failures": [], "structure_from_the_learned_potential": {"cubic_cell_side_angstrom": 10.719, "positions_angstrom": {"Hf": [[7.939, 7.568, 3.77], [2.698, 1.529, 9.288], [4.132, 2.172, 4.413], [9.018, 2.071, 6.987], [0.095, 10.281, 9.328], [3.399, 6.804, 6.506], [2.033, 7.441, 1.049], [2.819, 0.008, 2.154], [8.194, 0.728, 4.155], [6.072, 2.623, 9.447], [5.354, 9.266, 4.473], [9.045, 4.963, 9.193], [6.172, 0.776, 1.9], [8.697, 9.328, 7.068], [7.971, 8.363, 0.02], [9.491, 5.776, 1.618], [6.096, 7.472, 7.999], [0.692, 2.952, 0.975], [3.445, 4.858, 9.212], [9.075, 4.515, 4.483], [4.436, 3.599, 1.358]], "O": [[4.803, 9.282, 8.218], [3.378, 5.509, 5.015], [2.253, 8.224, 7.492], [5.128, 4.08, 8.213], [1.488, 9.138, 2.388], [9.221, 8.332, 5.384], [1.186, 9.833, 5.584], [5.723, 7.406, 3.551], [7.598, 7.067, 1.724], [2.181, 5.554, 7.547], [5.495, 3.614, 5.26], [7.28, 9.547, 3.848], [6.163, 2.439, 0.842], [7.544, 3.845, 9.69], [5.458, 6.302, 6.26], [0.854, 3.426, 2.996], [9.183, 2.383, 4.722], [10.464, 5.741, 7.937], [4.627, 5.289, 0.104], [3.8, 8.544, 5.503], [1.07, 8.622, 10.288], [2.408, 3.708, 0.744], [10.154, 4.348, 0.214], [7.464, 6.001, 8.062], [3.414, 0.17, 0.112], [5.784, 4.967, 2.259], [6.528, 9.759, 0.791], [4.285, 6.617, 8.404], [7.355, 5.662, 4.695], [6.843, 2.189, 7.528], [0.768, 1.382, 10.245], [9.38, 0.334, 8.122], [2.122, 3.308, 8.57], [3.713, 3.887, 3.275], [7.907, 0.348, 6.158], [9.586, 6.353, 3.659], [9.164, 6.699, 10.42], [9.561, 8.605, 2.62], [3.339, 6.38, 2.349], [0.271, 2.026, 6.428], [4.753, 0.267, 5.562], [2.485, 2.804, 5.385], [0.761, 6.139, 1.982], [9.381, 9.848, 0.071], [10.313, 8.657, 8.102], [4.145, 2.809, 10.082], [8.334, 0.743, 2.096], [3.951, 1.032, 7.751], [9.957, 3.268, 8.373], [6.579, 8.914, 6.444], [4.187, 1.686, 2.265], [3.88, 8.277, 0.722], [6.062, 7.606, 10.214], [2.571, 0.751, 4.029], [1.75, 10.703, 8.286], [0.328, 4.547, 5.195], [8.821, 4.186, 2.536], [0.939, 1.071, 2.019], [6.338, 1.465, 3.768], [1.447, 7.015, 4.697], [10.181, 0.088, 3.975], [7.664, 8.772, 8.729], [4.656, 10.017, 2.767], [5.999, 0.558, 9.407], [2.044, 6.212, 10.127], [8.449, 4.008, 6.458]], "Zr": [[0.786, 4.007, 7.15], [10.093, 10.405, 1.921], [2.805, 10.056, 6.644], [5.222, 5.351, 4.163], [1.879, 5.249, 3.638], [0.315, 8.535, 4.327], [5.291, 6.769, 1.336], [4.917, 9.577, 10.207], [5.873, 0.255, 7.346], [0.993, 7.207, 8.643], [0.853, 1.909, 4.455], [6.525, 4.497, 6.838]]}}, "structure_relaxed_by_dft": {"cubic_cell_side_angstrom": 10.694, "positions_angstrom": {"Hf": [[7.916, 7.543, 3.766], [2.687, 1.539, 9.276], [4.133, 2.162, 4.412], [8.996, 2.062, 6.98], [0.09, 10.271, 9.311], [3.35, 6.803, 6.468], [2.039, 7.423, 1.063], [2.826, 0.007, 2.153], [8.186, 0.726, 4.137], [6.047, 2.618, 9.419], [5.353, 9.246, 4.467], [9.024, 4.963, 9.161], [6.167, 0.77, 1.885], [8.684, 9.303, 7.045], [7.943, 8.355, 10.687], [9.475, 5.791, 1.611], [6.064, 7.455, 7.952], [0.652, 2.945, 0.989], [3.434, 4.864, 9.177], [9.06, 4.5, 4.469], [4.416, 3.593, 1.353]], "O": [[4.774, 9.267, 8.168], [3.361, 5.445, 5.035], [2.227, 8.217, 7.485], [5.117, 4.08, 8.185], [1.494, 9.106, 2.411], [9.196, 8.299, 5.363], [1.153, 9.816, 5.59], [5.713, 7.393, 3.546], [7.582, 7.051, 1.709], [2.155, 5.562, 7.542], [5.485, 3.597, 5.233], [7.277, 9.521, 3.828], [6.136, 2.435, 0.828], [7.52, 3.841, 9.652], [5.423, 6.295, 6.235], [0.854, 3.379, 3.006], [9.174, 2.375, 4.717], [10.428, 5.734, 7.9], [4.601, 5.287, 0.104], [3.779, 8.542, 5.48], [1.067, 8.623, 10.3], [2.375, 3.677, 0.755], [10.137, 4.373, 0.199], [7.441, 5.997, 8.032], [3.424, 0.189, 0.118], [5.771, 4.944, 2.249], [6.51, 9.732, 0.778], [4.253, 6.619, 8.377], [7.328, 5.636, 4.67], [6.834, 2.19, 7.502], [0.757, 1.383, 10.223], [9.353, 0.333, 8.103], [2.115, 3.31, 8.545], [3.686, 3.873, 3.269], [7.893, 0.345, 6.136], [9.572, 6.333, 3.665], [9.163, 6.711, 10.376], [9.553, 8.549, 2.601], [3.353, 6.357, 2.368], [0.272, 2.008, 6.429], [4.758, 0.277, 5.551], [2.477, 2.796, 5.382], [0.769, 6.128, 2.005], [9.345, 9.833, 0.067], [10.282, 8.642, 8.098], [4.126, 2.824, 10.058], [8.322, 0.719, 2.082], [3.949, 1.054, 7.743], [9.932, 3.258, 8.362], [6.569, 8.887, 6.396], [4.179, 1.684, 2.275], [3.871, 8.273, 0.742], [6.034, 7.596, 10.167], [2.584, 0.72, 4.045], [1.754, 10.683, 8.277], [0.333, 4.541, 5.177], [8.84, 4.169, 2.513], [0.967, 1.046, 2.0], [6.331, 1.456, 3.757], [1.483, 6.993, 4.746], [10.158, 0.064, 3.952], [7.626, 8.768, 8.69], [4.667, 10.002, 2.758], [5.988, 0.551, 9.381], [2.042, 6.204, 10.123], [8.45, 4.011, 6.447]], "Zr": [[0.784, 4.0, 7.133], [10.099, 10.348, 1.909], [2.802, 10.049, 6.633], [5.185, 5.35, 4.147], [1.877, 5.199, 3.646], [0.325, 8.492, 4.324], [5.289, 6.751, 1.329], [4.894, 9.553, 10.165], [5.874, 0.257, 7.321], [0.974, 7.191, 8.642], [0.856, 1.867, 4.467], [6.514, 4.485, 6.807]]}}, "run_times": ["melt and quench on the learned potential PET-MAD-S 1.6, 6 runs (99 to 102 atoms): 6,183 to 7,429 s each on 4 vCPUs (AMD EPYC).", "r²SCAN+rVV10 relaxation in VASP, 6 runs (99 to 102 atoms): 287 to 1,202 s each on 16 vCPUs (AMD EPYC, Intel Xeon).", "r²SCAN response to a field in VASP, 4 runs (99 to 102 atoms): 1,475 to 4,545 s each on 16 vCPUs (AMD EPYC).", "r²SCAN+rVV10 force constants in VASP, 4 runs (99 to 102 atoms): 515 to 821 s each on 16 vCPUs (AMD EPYC, Intel Xeon).", "r²SCAN+rVV10 elastic constants in VASP, 6 runs (99 to 102 atoms): 889 to 1,185 s each on 16 vCPUs (AMD EPYC, Intel Xeon).", "HSE06 levels in VASP, 4 runs (99 to 102 atoms): 216 to 321 s each on 16 vCPUs (AMD EPYC).", "r²SCAN optical spectrum in VASP, 4 runs (99 to 102 atoms): 567 to 594 s each on 16 vCPUs (AMD EPYC, Intel Xeon)."]}